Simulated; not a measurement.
{"material": "amorphous SiO₂/largely crystalline HfO₂ with an oxide layer of 75% Lu and 25% Gd", "family": "dipole layers between amorphous silica and largely crystalline hafnia", "design": {"dopant": "Lu", "codopant": "Gd", "share": 25}, "added_cations_1e14_per_cm2": {"Gd": 1.81, "Lu": 5.44}, "method": "Learned potentials made this structure. NEP89 quenched the two films, and PET-MAD relaxed them, and then, with every mass set to 25 u, melted the middle of the stack at 5000 K, held it at 3200 K for 4.5 ps, cooled it to 1400 K in 9 ps and then to 100 K, and relaxed it. r²SCAN in VASP at 420 eV (PAW, Γ point, dipole correction) then relaxed it for up to 12 steps, towards 0.12 eV/Å. Atoms tagged 0 stayed where the potentials put them, and those tagged 2 moved as one body. A threshold shift is the vacuum step of a blank, which is the same stack with a layer of HfO₂, less this stack's. The learned potential is poor for open 4f shells, so it melted Y in place of Gd, and only the DFT relaxation tells the two apart. There Gd is trivalent, with its 4f electrons held in the core, so their levels are left out of the gap. Our DFT code has no PAW file of Eu, Gd or Yb with 4f in the core, so VASP calculated these cells. The undoped ones are our DFT code's.", "check_against_measurements": "This method missed its check: for six elements, differences between mean shifts were 0.32 V off, where 0.25 was allowed and predicting no change gives 0.44. That supports a large change's direction, and not its size. The other quantities are unchecked. Measured with Gd alone, in other stacks: about −0.35 V from a cap of unknown dose, though +0.11 V without the gate's silicon overlayer (Caraveo-Frescas et al., Applied Physics Letters, 2012). No measured shift was compared for Lu.", "limits": "There is no silicon channel, gate metal or fixed charge, and the layer was put at the interface by hand. The potentials have no explicit long-range electrostatics. PET-MAD's energies favour large dipoles more than r²SCAN's do, so it probably exaggerates differences between layers. The slab's free faces can set its gap. The melt's height is fixed by an assumed volume for each oxide, which the added thickness mostly repeats.", "note": "This is one small glass. Its step scatters from glass to glass by 0.6 to 1.2 V, depending on the layer, so only the mean of many is a prediction. A state's shares are of its weight inside VASP's PAW spheres, and another division would give other shares.", "zero_of_the_shifts": "The blank only adds HfO₂ to HfO₂, which should shift nothing, yet its vacuum step lies 0.26 ± 0.05 V from that of the stack with no layer, for an unknown cause. So the zero of these shifts is unsure by about that much, and those from the blank were mostly more negative than the measured ones.", "threshold_shift_of_all_cells_V": {"mean": -0.373, "standard_error": 0.072, "cells": 128, "mean_from_the_stack_with_no_layer": -0.108}, "r2SCAN": {"vacuum_step_hafnia_less_silica_eV": -1.597, "slab_gap_eV": 4.228, "highest_filled_state_shares": {"O": 0.94, "Si": 0.0, "Hf": 0.06, "Lu": 0.0, "Gd": 0.0}, "lowest_empty_state_shares": {"O": 0.22, "Si": 0.02, "Hf": 0.42, "Lu": 0.18, "Gd": 0.16}, "threshold_shift_V": -0.227, "largest_force_left_eV_per_angstrom": 0.363, "dopants": {"Gd": {"effective_coordination_number": 4.27, "oxygen_bond_angstrom": 2.265, "share_of_its_oxygens_on_Si": 0.44, "share_of_its_oxygens_on_Hf": 0.56}, "Lu": {"effective_coordination_number": 4.56, "oxygen_bond_angstrom": 2.149, "share_of_its_oxygens_on_Si": 0.57, "share_of_its_oxygens_on_Hf": 0.5}}, "Si_O_Si_bridges": 40, "oxygens_on_one_Si": 16, "O_O_bonds": 0}, "structure_from_the_learned_potentials": {"cell_angstrom": [10.5, 10.5, 29.0], "elements": "O Si O O O O O O Si Si O O O Si O O O Si O O Si O O O Si Si O Si Si Si Si O O O O O O Si Si O Si O Si O O O O O Si Si O O O Si O O O Si O O Si O Si O O Si Si O O O O O Hf O O O Hf O O O O O O O O O Hf O Hf O O O O O O O Hf O O O O O Hf O Hf O O O Hf O Hf Hf Hf O O O Hf O Hf Hf O O O Hf Hf O Hf O Hf O O Hf O O O Hf O Hf Hf Hf O Hf O O O Lu Lu Lu Gd O O O Gd Lu O Lu O O O Lu O O O O", "tags": "11000011000111110101000110110001100010001001010111000100100101010110100021211122221122221212212211122111121222221212111121122122212211111212211111111111111111111111", "positions_angstrom": [[3.674, 4.596, 15.115], [0.745, 1.222, 9.302], [7.84, 9.416, 5.666], [8.157, 5.403, 7.455], [1.144, 0.239, 5.912], [3.814, 4.537, 5.653], [7.481, 7.165, 14.38], [6.48, 0.981, 9.887], [5.002, 1.686, 6.188], [2.759, 5.348, 6.616], [5.724, 2.92, 5.442], [9.337, 2.336, 13.576], [4.072, 0.151, 9.159], [3.143, 10.224, 10.418], [5.761, 3.326, 10.978], [6.735, 5.538, 12.211], [7.448, 3.324, 8.964], [9.545, 8.298, 11.738], [1.737, 1.59, 8.035], [3.252, 8.648, 10.6], [8.158, 5.497, 5.828], [0.932, 2.723, 5.714], [3.029, 6.828, 6.034], [9.242, 4.846, 9.906], [0.626, 5.227, 14.31], [9.995, 9.21, 8.718], [9.743, 8.634, 10.179], [2.542, 0.283, 15.456], [6.322, 9.556, 6.232], [4.019, 7.942, 6.65], [8.679, 4.283, 8.505], [5.096, 5.736, 10.101], [0.302, 7.436, 12.276], [1.177, 5.092, 6.515], [6.14, 9.698, 7.85], [0.122, 8.522, 5.67], [1.056, 10.491, 14.965], [4.744, 5.787, 8.512], [5.435, 4.437, 5.897], [9.903, 0.354, 8.768], [5.525, 4.843, 11.423], [5.652, 0.36, 5.572], [0.051, 3.935, 6.292], [8.156, 2.308, 11.299], [9.838, 3.474, 7.687], [3.772, 2.672, 13.268], [8.956, 8.503, 7.706], [1.617, 0.159, 10.188], [3.364, 4.189, 13.59], [6.97, 2.49, 10.234], [4.578, 7.365, 8.086], [5.369, 8.294, 5.818], [9.338, 4.465, 5.339], [6.938, 7.053, 12.86], [8.583, 6.984, 5.427], [2.973, 9.179, 6.559], [0.411, 2.424, 10.29], [1.333, 9.26, 6.516], [5.412, 1.902, 7.733], [3.694, 0.552, 11.713], [9.041, 8.372, 6.084], [5.415, 7.72, 12.789], [1.845, 1.586, 6.415], [2.786, 8.22, 13.599], [5.596, 4.886, 7.459], [4.369, 1.173, 13.025], [5.535, 0.519, 8.649], [3.397, 1.702, 6.005], [8.014, 7.722, 11.853], [3.217, 5.222, 8.198], [0.969, 8.95, 8.073], [6.674, 5.241, 5.198], [6.583, 7.642, 23.376], [6.511, 6.084, 19.54], [0.039, 5.904, 23.749], [2.517, 1.664, 16.318], [8.423, 2.23, 18.365], [9.68, 2.333, 20.085], [2.481, 9.4, 23.796], [5.286, 9.391, 23.745], [2.8, 4.144, 21.972], [0.08, 4.155, 21.786], [9.54, 9.597, 12.76], [4.133, 2.666, 20.024], [2.482, 5.894, 23.79], [8.055, 0.645, 21.985], [6.581, 0.643, 23.372], [7.727, 9.396, 23.802], [0.433, 4.323, 19.626], [0.086, 0.646, 21.789], [2.075, 0.856, 19.055], [0.032, 2.407, 23.74], [2.805, 0.645, 21.981], [9.616, 4.108, 18.165], [5.336, 7.636, 21.787], [8.058, 7.649, 21.991], [6.853, 7.516, 16.323], [4.043, 5.862, 20.173], [7.24, 5.46, 16.671], [5.329, 4.141, 21.779], [2.475, 2.399, 23.791], [7.363, 0.627, 18.49], [5.998, 0.132, 17.266], [0.348, 4.135, 15.495], [2.921, 9.435, 18.45], [0.088, 7.661, 21.796], [10.06, 1.01, 17.917], [8.052, 4.151, 21.979], [3.92, 5.894, 22.262], [7.723, 2.396, 23.791], [9.17, 5.899, 22.275], [1.332, 4.148, 23.369], [5.068, 7.576, 19.583], [5.335, 0.638, 21.784], [9.4, 9.397, 20.168], [5.285, 5.887, 23.741], [8.095, 5.476, 18.492], [6.092, 8.531, 18.062], [10.183, 7.652, 19.478], [3.528, 2.208, 18.162], [5.28, 2.394, 23.738], [8.657, 2.552, 16.367], [3.934, 9.14, 20.16], [1.338, 7.649, 23.379], [1.332, 0.648, 23.374], [1.112, 6.083, 18.914], [3.921, 9.395, 22.268], [7.728, 5.892, 23.8], [9.165, 2.4, 22.266], [5.064, 7.002, 15.844], [0.037, 9.407, 23.76], [3.916, 2.395, 22.261], [6.418, 9.488, 15.63], [7.03, 3.637, 18.89], [6.78, 3.69, 14.392], [8.653, 3.729, 14.73], [9.387, 5.795, 20.159], [6.578, 4.144, 23.367], [0.228, 0.413, 19.669], [9.174, 9.4, 22.28], [2.806, 7.647, 21.984], [5.279, 4.319, 19.72], [1.715, 3.469, 18.225], [0.994, 9.026, 18.817], [5.32, 2.065, 16.824], [9.842, 3.672, 11.494], [3.424, 7.222, 11.949], [0.511, 2.391, 16.628], [8.079, 0.78, 12.87], [4.358, 0.345, 18.305], [3.139, 9.521, 16.326], [4.262, 4.312, 17.884], [2.638, 5.744, 17.255], [4.585, 8.679, 14.623], [1.822, 4.67, 13.276], [5.583, 4.062, 16.034], [5.936, 0.91, 13.09], [9.752, 5.036, 13.436], [3.739, 0.335, 14.32], [0.771, 8.508, 14.047], [8.834, 7.313, 18.005], [1.001, 6.594, 15.09], [4.168, 5.043, 12.373], [3.52, 7.488, 18.172]]}, "structure_after_r2SCAN": {"cell_angstrom": [10.5, 10.5, 29.0], "elements": "O Si O O O O O O Si Si O O O Si O O O Si O O Si O O O Si Si O Si Si Si Si O O O O O O Si Si O Si O Si O O O O O Si Si O O O Si O O O Si O O Si O Si O O Si Si O O O O O Hf O O O Hf O O O O O O O O O Hf O Hf O O O O O O O Hf O O O O O Hf O Hf O O O Hf O Hf Hf Hf O O O Hf O Hf Hf O O O Hf Hf O Hf O Hf O O Hf O O O Hf O Hf Hf Hf O Hf O O O Lu Lu Lu Gd O O O Gd Lu O Lu O O O Lu O O O O", "tags": "11000011000111110101000110110001100010001001010111000100100101010110100021211122221122221212212211122111121222221212111121122122212211111212211111111111111111111111", "positions_angstrom": [[3.828, 4.194, 15.03], [0.766, 1.191, 9.302], [7.84, 9.416, 5.666], [8.157, 5.403, 7.455], [1.144, 0.239, 5.912], [3.814, 4.537, 5.653], [7.61, 6.802, 14.228], [6.556, 0.903, 9.83], [5.002, 1.686, 6.188], [2.759, 5.348, 6.616], [5.724, 2.92, 5.442], [9.582, 2.253, 13.471], [4.075, 0.144, 9.143], [3.143, 10.084, 10.345], [5.732, 3.159, 10.878], [6.803, 5.284, 12.114], [7.448, 3.324, 8.964], [9.572, 8.15, 11.691], [1.737, 1.59, 8.035], [3.239, 8.492, 10.416], [8.158, 5.497, 5.828], [0.932, 2.723, 5.714], [3.029, 6.828, 6.034], [9.258, 4.805, 9.917], [0.777, 4.968, 14.301], [9.995, 9.21, 8.718], [9.783, 8.625, 10.176], [2.703, -0.123, 15.325], [6.322, 9.556, 6.232], [4.019, 7.942, 6.65], [8.679, 4.283, 8.505], [5.066, 5.668, 10.116], [0.306, 7.229, 12.186], [1.177, 5.092, 6.515], [6.14, 9.698, 7.85], [0.122, 8.522, 5.67], [1.219, 10.214, 14.764], [4.744, 5.787, 8.512], [5.435, 4.437, 5.897], [9.903, 0.354, 8.768], [5.541, 4.657, 11.358], [5.652, 0.36, 5.572], [0.051, 3.935, 6.292], [8.212, 2.262, 11.266], [9.838, 3.474, 7.687], [3.827, 2.345, 13.196], [8.956, 8.503, 7.706], [1.638, 0.113, 10.175], [3.444, 3.874, 13.498], [7.026, 2.404, 10.196], [4.578, 7.365, 8.086], [5.369, 8.294, 5.818], [9.338, 4.465, 5.339], [7.032, 6.808, 12.722], [8.583, 6.984, 5.427], [2.973, 9.179, 6.559], [0.438, 2.402, 10.281], [1.333, 9.26, 6.516], [5.412, 1.902, 7.733], [3.744, 0.226, 11.71], [9.041, 8.372, 6.084], [5.508, 7.466, 12.682], [1.845, 1.586, 6.415], [2.898, 7.913, 13.384], [5.596, 4.886, 7.459], [4.479, 0.856, 12.967], [5.54, 0.508, 8.637], [3.397, 1.702, 6.005], [8.066, 7.508, 11.714], [3.217, 5.222, 8.198], [0.969, 8.95, 8.073], [6.674, 5.241, 5.198], [6.887, 7.08, 23.161], [6.743, 5.555, 19.22], [0.343, 5.342, 23.534], [2.726, 1.244, 16.201], [8.688, 1.709, 18.157], [9.918, 1.782, 19.896], [2.785, 8.838, 23.582], [5.59, 8.829, 23.531], [3.104, 3.582, 21.758], [0.384, 3.593, 21.571], [9.563, 9.377, 12.791], [4.446, 2.11, 19.837], [2.786, 5.332, 23.575], [8.359, 0.083, 21.77], [6.885, 0.081, 23.158], [8.031, 8.834, 23.587], [0.674, 3.78, 19.448], [0.39, 0.084, 21.574], [2.33, 0.314, 18.924], [0.335, 1.845, 23.525], [3.109, 0.083, 21.766], [9.88, 3.563, 17.978], [5.64, 7.074, 21.572], [8.362, 7.087, 21.776], [7.017, 7.018, 16.151], [4.338, 5.315, 19.982], [7.552, 4.905, 16.388], [5.633, 3.579, 21.565], [2.779, 1.837, 23.576], [7.673, 0.087, 18.265], [6.241, -0.37, 17.103], [0.593, 3.889, 15.513], [3.141, 8.899, 18.289], [0.392, 7.099, 21.582], [10.372, 0.573, 17.71], [8.356, 3.589, 21.764], [4.224, 5.332, 22.048], [8.026, 1.834, 23.576], [9.474, 5.337, 22.06], [1.636, 3.586, 23.154], [5.316, 7.049, 19.385], [5.639, 0.076, 21.57], [9.665, 8.848, 19.976], [5.588, 5.325, 23.526], [8.369, 4.942, 18.267], [6.343, 8.026, 17.888], [10.438, 7.106, 19.297], [3.757, 1.671, 18.018], [5.584, 1.832, 23.523], [8.916, 2.082, 16.173], [4.218, 8.619, 19.965], [1.642, 7.087, 23.164], [1.636, 0.086, 23.159], [1.348, 5.551, 18.793], [4.225, 8.833, 22.053], [8.031, 5.33, 23.585], [9.469, 1.838, 22.051], [5.244, 6.487, 15.707], [0.341, 8.845, 23.545], [4.22, 1.833, 22.046], [6.511, 8.973, 15.471], [7.313, 3.12, 18.69], [6.989, 3.151, 14.26], [8.798, 3.504, 14.747], [9.609, 5.244, 19.956], [6.882, 3.582, 23.153], [0.466, -0.126, 19.45], [9.478, 8.838, 22.065], [3.11, 7.085, 21.769], [5.561, 3.782, 19.514], [1.969, 2.954, 18.095], [1.222, 8.496, 18.624], [5.591, 1.567, 16.682], [9.877, 3.614, 11.488], [3.581, 7.051, 11.697], [0.718, 1.994, 16.413], [8.214, 0.688, 12.858], [4.558, -0.203, 18.045], [3.157, 9.025, 16.154], [4.525, 3.764, 17.716], [2.854, 5.21, 17.108], [4.632, 8.199, 14.575], [1.895, 4.34, 13.229], [5.746, 3.539, 15.857], [6.056, 0.716, 12.973], [9.848, 4.88, 13.518], [3.961, -0.066, 14.263], [0.916, 8.211, 13.918], [9.119, 6.757, 17.81], [1.217, 6.351, 15.004], [4.213, 4.803, 12.336], [3.768, 6.985, 18.013]]}, "run_times": ["melt and quench of 2 cells with the learned potential PET-MAD, 64 runs (164 atoms): 4,223 to 5,994 s each on 4 vCPUs (AMD EPYC).", "r²SCAN relaxation in VASP, 128 runs (164 atoms): 2,207 to 19,687 s each on 16 vCPUs (AMD EPYC, Intel Xeon).", "HSE06 single point in VASP, 4 runs (164 atoms): 1,446 to 2,193 s each on 16 vCPUs (AMD EPYC)."]}